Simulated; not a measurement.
{"formula": "TiRu7O16", "space_group": "Immm", "property": "band gap", "method": {"name": "HSE06, without phonons or spin–orbit coupling", "program": "dft", "known_error": "In our one test on a magnet of a 4d or 5d metal HSE06's gap was about 2 eV wider than the measured one, and in 44 magnetic insulators of 3d metals it missed by 0.7 eV on average."}, "notes": ["Whether the gap is direct is left open, since the calculated cell is nearly 4 copies of a smaller one, whose bands it folds together.", "The remaining notes are on the crystal's structure and ground state.", "Without a U, r²SCAN can turn an insulating oxide or halide with moments into a metal.", "r²SCAN can give a metal moments that are too large, or that the real one lacks, and can choose the wrong order."], "caution": "Some of these results are doubtful; see the notes after them.", "structure": {"cell": {"a": 6.401, "b": 6.406, "c": 12.325}, "sites": [["Ti", "2a", 0, 0, 0], ["Ru", "2c", 0.5, 0.5, 0], ["Ru", "4i", 0, 0, 0.2483], ["Ru", "4j", 0.5, 0, 0.126], ["Ru", "4j", 0.5, 0, 0.3744], ["O", "4e", 0.3061, 0, 0], ["O", "4f", 0.1958, 0.5, 0], ["O", "8l", 0, 0.1962, 0.374], ["O", "8l", 0, 0.1973, 0.1222], ["O", "8m", 0.3018, 0, 0.2499]], "relaxed_in": "r²SCAN", "starting_structure": "an ordered model of a disordered alloy, made by putting other elements into a structure from the Materials Project or the Crystallography Open Database and relaxing it with the learned potential PET-OMat"}, "values": {"band_gap_eV": 0.76, "gap_type": null, "least_direct_gap_eV": null}, "ground_state": {"method": "r²SCAN", "program": "dft", "energy_above_hull_meV_per_atom": 22, "band_gap_eV": 0.0, "magnetic_order": "ferrimagnetic"}, "notes_on_the_results": {"notes": ["HSE06 can hold up moments and open a false gap in a compound of a 4d or 5d metal that is really a metal, as many ruthenates and molybdates are.", "The structure was relaxed as a metal's, since r²SCAN leaves it no gap.", "The remaining notes are on the crystal's structure and ground state.", "The ground state leaves out spin–orbit coupling, which is strong on Ru, and can change or remove the moments, and with them the order and any gap."]}, "run_times": {"this_property": ["HSE06 single point with band energies, 4 runs (24 atoms, 75 k-points, spin-polarised): from 2.4 min (bands at 15 k-points) to 2.8 min (bands at 14 k-points) on 16 vCPUs (AMD EPYC), summing to 10 min.", "PBEsol+U single point, 6 runs (24 atoms, 16 k-points, spin-polarised): 6 to 24 s each on 4 vCPUs, summing to 80 s.", "PBEsol+U search for the lowest filling of the orbitals (24 atoms, 16 k-points, spin-polarised, light settings): 4.3 min on 4 vCPUs (Intel Xeon Platinum 8488C).", "HSE06 single point with band energies (24 atoms, 75 k-points, bands at 12 k-points, spin-polarised): 9.8 min on 16 vCPUs (AMD EPYC).", "Together these used 5.8 vCPU-hours."]}}